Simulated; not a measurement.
{"formula": "Y2Mg3Co2", "space_group": "Cmmm", "property": "magnetic ground state among collinear orders", "method": {"name": "r²SCAN", "program": "dft", "known_error": "On metals of V to Ni other than oxides and halides in our tests, it told rightly whether a magnet has a net moment or is an antiferromagnet in 82 of 96, made strong magnets' net moments 14% too large on average, and gave moments to 13 of 22 that have no magnetic order. Its competing phases and elements may have used any of our builds. Put on one zero, their energies agreed within 0.13 meV per atom in nine of ten, but about one magnetic run in fifty ended in another state."}, "notes": ["The moments are spins alone, and a site's is that within a sphere whose radius is about 0.4 of its atom's shortest bond.", "A label such as Mg2 counts that element's sites, in the structure's order.", "r²SCAN puts the magnetic metals Cr, Fe and Co too low in energy beside many of their compounds, so one that has been made can seem unstable, most of all where that element is among its competing phases.", "Plain r²SCAN's moments in the antiferromagnetic metals that we tested were about right where the measured ones are large, but 1 to 2 μB too high where those are about 2 μB or less. Plain r²SCAN also gives moments, small or large, to many metals that have no magnetic order."], "caution": "Some of these results are doubtful; see the notes after them.", "values": {"magnetic_order": "antiferromagnetic", "kind_of_order_is_decided_in_this_method": true, "net_moment_μB_per_formula_unit": 0.0, "site_moments_μB": {"Mg2": [0.03, -0.03], "Co": [1.48, -1.48]}, "list_of_orders": [{"order": "the ground state's order (spins opposed in none of the Co–Co pairs at 2.23 Å, all at 3.91 Å and none at 9.33 Å)", "energy_meV_per_magnetic_atom": -28}, {"order": "spins opposed in none of the Co–Co pairs at 2.23 Å, all at 3.91 Å and all at 9.33 Å", "energy_meV_per_magnetic_atom": -22}, {"order": "spins opposed in none of the Co–Co pairs at 2.23 Å, half at 3.91 Å and all at 9.33 Å", "energy_meV_per_magnetic_atom": -21}, {"order": "spins opposed in none of the Co–Co pairs at 2.23 Å, half at 3.91 Å and none at 9.33 Å", "energy_meV_per_magnetic_atom": -14.7}, {"order": "parallel spins", "energy_meV_per_magnetic_atom": 0}, {"order": "spins opposed in all of the Co–Co pairs at 2.23 Å, none at 3.91 Å and all at 9.33 Å (0.9 μB on Co)", "energy_meV_per_magnetic_atom": 167}]}, "structure": {"cell": {"a": 3.776, "b": 21.009, "c": 3.925}, "sites": [["Y", "4i", 0, 0.1753, 0], ["Mg", "2a", 0, 0, 0], ["Mg", "4j", 0, 0.4199, 0.5], ["Co", "4j", 0, 0.2777, 0.5]], "relaxed_in": "r²SCAN", "starting_structure": "a calculated one from the Alexandria database"}, "ground_state": {"method": "r²SCAN", "program": "dft", "energy_above_hull_meV_per_atom": 28}, "notes_on_the_results": {"notes": ["By their coarse meshes of k-points, the list's energies can be several meV off.", "Spins are parallel out to 3.78 Å, and opposed in all of the Co–Co pairs at 3.92 Å and in all at 4.51 Å. The spins form alternating (001) layers, 3.9 Å apart.", "This is the lowest state found from 15 collinear starts. The list's distances and energies, per Co, are from rougher runs with fewer k-points, on the structure relaxed from parallel spins. With the two compared states relaxed and with the full k-points, this state lies 35 meV per Co below parallel spins. The list leaves out further states, from −9.7 up."]}}